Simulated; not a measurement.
{"formula": "Pd2Pt2SeS3", "space_group": "P-4m2", "property": "surface energy and work function", "of": {"face": "(1 1 4)", "termination": "Pd2Pt2SeS3, with Pd2Pt2SeS3 at 1.95 Å beneath it as cut"}, "method": {"name": "r²SCAN on a slab", "program": "dft", "known_error": "In our r²SCAN tests, work functions were 0.2 eV too low on average and up to 0.7 (37 faces of 16 crystals), and five elements' mean surface energies within 21% of measurement; compounds' are untested."}, "notes": ["The surface stress is rough: in our test on one face of a metal, it went from 0.8 to 1.9 N/m with the mesh and the thickness.", "The cut breaks 5.0 Pt–S (2.32 to 2.33 Å), 2.5 Pd–S (2.34 Å) and 2.5 Pd–Se (2.43 Å) bonds per nm², for the two new faces together.", "The slab is bare and stoichiometric. A learned potential (PET-OMat) chose its cut and starting positions, from which r²SCAN relaxed it. A reconstruction may have been missed, and no other thickness was tried.", "The values leave out spin–orbit coupling."], "caution": "Some of these results are doubtful; see the notes after them.", "structure": {"cell": {"a": 3.531, "c": 12.473}, "sites": [["Pd", "2g", 0, 0.5, 0.1338], ["Pt", "2g", 0, 0.5, 0.6215], ["Se", "1a", 0, 0, 0], ["S", "1d", 0, 0, 0.5], ["S", "2e", 0, 0, 0.2573]], "relaxed_in": "r²SCAN", "starting_structure": "a calculated one, made by putting other elements into a structure from the Materials Project or the Crystallography Open Database and relaxing it with the learned potential PET-OMat", "slab": {"atoms": 48, "thickness_A": 11.7, "surface_cell": {"a": 4.99, "b": 15.98, "gamma": 90.0}}}, "values": {"surface_energy_J_per_m2": 0.92, "work_function_eV": null, "tensile_surface_stress_averaged_over_directions_N_per_m": 0.5, "outer_atoms_move_out_from_slab_middle_A": {"Pd": -0.31, "S": -0.1, "Pt": -0.42, "Se": 0.11}}, "ground_state": {"method": "r²SCAN", "program": "dft", "energy_above_hull_meV_per_atom": 20, "magnetic_order": "none"}, "notes_on_the_results": {"notes": ["The crystal has next to no gap, but the slab has one of 0.35 eV, and its Fermi level is taken at the middle of that. So its levels are unreliable, and aren't given as values.", "The remaining notes are on the crystal's structure and ground state.", "The ground state's bands, in r²SCAN, touch or overlap only slightly, and that functional can close a real gap.", "Spin–orbit coupling takes the ground state's density of states at the Fermi level from 0.07 to 0.04 per eV per atom."]}, "run_times": {"this_property": ["The learned potential PET-OMat, first guess at the structure, which DFT may not use (8 atoms): 10 s on 4 vCPUs (AMD EPYC).", "The learned potential PET-OMat, screening and relaxations of candidate slabs, 3 runs (at most 112 atoms): from 32 s (1 face) to 9.9 min (14 faces) on 16 vCPUs (AMD EPYC), summing to 11 min.", "r²SCAN relaxation in a fixed cell, 3 runs (cell with vacuum): from 15 s (16 atoms, 66 k-points, 5 steps) to 74 s (48 atoms, 24 k-points, 6 steps) on 16 vCPUs (AMD EPYC), summing to 2.2 min.", "r²SCAN single point, 5 runs: from 13 s (16 atoms, 128 k-points, cell with vacuum) to 90 s (48 atoms, 44 k-points, cell with vacuum) on 16 vCPUs (AMD EPYC), summing to 3.9 min.", "r²SCAN single point (8 atoms, 1,408 k-points): 94 s on 4 vCPUs (Intel Xeon).", "r²SCAN single point with band energies, 2 runs (cell with vacuum): 3.5 min (48 atoms, 44 k-points, bands at 18 k-points) and 4.7 min (32 atoms, 64 k-points, bands at 23 k-points) on 16 vCPUs (Intel Xeon).", "Together these used 6.9 vCPU-hours.", "These runs were for 3 cuts of its faces together."]}}